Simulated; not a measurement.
{"formula": "Ca6Rh2In", "space_group": "Immm", "property": "relaxed structure and formation energy", "method": {"name": "r²SCAN", "program": "dft", "known_error": "On alloys and other crystals with few anions or none in our tests, it missed measured formation enthalpies by 0.05 eV per atom and volumes by 1.5% on average. Its competing phases and elements may have used any of our builds. Put on one zero, their energies agreed within 0.13 meV per atom in nine of ten, but about one magnetic run in fifty ended in another state."}, "notes": ["A learned potential took the relaxation's first steps, and DFT finished it. No distortion of lower symmetry was looked for, except any that an order of spins or orbitals brings, so the crystal may be unstable against one.", "The hull is built from a list of measured and predicted phases of these elements, in the same method. Most of those were relaxed by a learned potential and then loosely by DFT, which in a few left the potential's cell as it was.", "In our tests the cohesive energies of 22 transition metals missed by 0.4 eV per atom on average, and a compound carries its elements' errors in proportion.", "The states at the Fermi level are averaged over about 0.1 eV.", "A label such as Ca1 counts that element's sites, in the structure's order.", "The formation energy is relative to fcc Ca, fcc Rh and tetragonal In.", "Our list of phases has no other structure of this formula, so none was compared.", "r²SCAN can give a metal moments that are too large, or that the real one lacks, and can choose the wrong order."], "values": {"formation_energy_eV_per_atom": -0.391, "energy_above_hull_meV_per_atom": 9, "cohesive_energy_eV_per_atom": 3.26, "band_gap_eV": 0.0, "states_at_fermi_level_per_eV_per_atom": 0.3, "unenhanced_sommerfeld_coefficient_mJ_per_K2_per_mol_of_atoms": 0.71, "density_g_per_cm3": 3.68, "volume_Å3_per_atom": 28.16, "magnetic_order": "antiferromagnetic", "kind_of_order_is_decided_in_this_method": true, "net_moment_μB_per_formula_unit": 0.0, "dimensions_of_bonding": 3, "is_polar": false, "nearest_neighbours_Å": {"Rh–Rh": 2.72, "Ca–Rh": 2.87, "Rh–In": 2.94, "Ca–In": 3.27}, "neighbours": {"Ca1": "3 Rh (1 at 2.91 and 2 at 3.07 Å), 6 Ca at 3.45 to 3.69 Å and 1 In at 3.61 Å", "Ca2": "2 Rh at 2.87 and 3.20 Å, 2 In at 3.27 and 3.40 Å and 4 Ca (2 at 3.45 and 2 at 3.64 Å)", "Ca3": "3 Rh (2 at 2.97 and 1 at 3.11 Å), 2 In at 3.34 and 3.63 Å and 5 Ca (1 at 3.44, 2 at 3.64 and 2 at 3.69 Å)", "Rh1": "8 Ca (2 at 2.87, 4 at 3.07 and 2 at 3.11 Å) and 1 In at 2.94 Å", "Rh2": "1 Rh at 2.72 Å and 8 Ca (2 at 2.91, 4 at 2.97 and 2 at 3.20 Å)", "In1": "2 Rh at 2.94 Å (180° apart) and 8 Ca (4 at 3.27 and 4 at 3.34 Å)", "In2": "12 Ca (4 at 3.40, 4 at 3.61 and 4 at 3.63 Å) [icosahedron]"}, "lowest_mixture_of_other_formulas": [{"formula": "Ca4RhIn", "space_group": "C2/c", "share_of_atoms": 0.593, "formation_energy_eV_per_atom": -0.421, "structure_is_from": "Alexandria"}, {"formula": "Ca5Rh2", "space_group": "C2/c", "share_of_atoms": 0.346, "formation_energy_eV_per_atom": -0.333, "structure_is_from": "Alexandria"}, {"formula": "Ca2Rh2In", "space_group": "Immm", "share_of_atoms": 0.062, "formation_energy_eV_per_atom": -0.573, "structure_is_from": "OQMD"}], "energy_above_that_mixture_meV_per_atom": 9}, "structure": {"cell": {"a": 9.487, "b": 9.728, "c": 10.985}, "sites": [["Ca", "8l", 0, 0.1777, 0.1625], ["Ca", "8m", 0.3004, 0, 0.2432], ["Ca", "8n", 0.3188, 0.2943, 0], ["Rh", "4e", 0.1898, 0, 0], ["Rh", "4i", 0, 0, 0.3761], ["In", "2b", 0, 0.5, 0.5], ["In", "2d", 0.5, 0, 0.5]], "relaxed_in": "r²SCAN", "before_relaxation": {"source": "a calculated one from the Alexandria database", "space_group": "Immm", "cell": {"a": 9.55, "b": 9.665, "c": 11.152}, "sites": [["Ca", "8l", 0, 0.1782, 0.159], ["Ca", "8m", 0.299, 0, 0.2438], ["Ca", "8n", 0.3196, 0.2979, 0], ["Rh", "4e", 0.1998, 0, 0], ["Rh", "4i", 0, 0, 0.3691], ["In", "2b", 0, 0.5, 0.5], ["In", "2d", 0.5, 0, 0.5]]}}, "notes_on_the_results": {"notes": ["It has no gap, as the valence and conduction bands overlap, by at least 0.21 eV."]}, "run_times": {"relaxation_and_ground_state": ["The learned potential PET-MAD, first guess at the structure, which DFT may not use (18 atoms): 18 s on 4 vCPUs (Intel Xeon).", "r²SCAN single point, 2 runs (18 atoms): 18 s (72 k-points, light settings) and 39 s (3×3×3 k-mesh, spin-polarised) on 4 vCPUs (AMD EPYC).", "r²SCAN single point, 9 runs (spin-polarised): from 15 s (18 atoms, 72 k-points, light settings) to 2.9 min (36 atoms, 96 k-points) on 16 vCPUs (AMD EPYC), summing to 9.5 min.", "r²SCAN relaxation, 2 runs (spin-polarised): 67 s (18 atoms, 72 k-points, 7 steps) and 3.2 min (36 atoms, 54 k-points, 6 steps) on 16 vCPUs (AMD EPYC).", "r²SCAN single point with band energies, 3 runs (36 atoms, 96 k-points, spin-polarised): from 2.2 min (bands at 21 k-points) to 4.7 min (bands at 72 k-points) on 16 vCPUs (AMD EPYC), summing to 10 min.", "Together these used 6.5 vCPU-hours."]}}